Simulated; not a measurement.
{"formula": "AlPO4", "space_group": "C2", "property": "second-order optical susceptibility", "method": {"name": "r²SCAN perturbation theory to third order, for the electrons at low frequency with the ions held", "program": "The DFT code, with our own scripts for the figures over directions", "known_error": "In our tests on 17 crystals with gaps over 1.5 eV in r²SCAN, a main entry was typically 15% from the one measured with infrared light and at worst 3 times it, in NaNO₂, and small entries were far rougher."}, "notes": ["The response has local fields but no excitons, and keeps r²SCAN's own gap, which is about 6.4 eV on its k-mesh, though a mesh can miss the band edges.", "d is half of χ⁽²⁾, in Voigt's notation with x along a, y along b and z normal to both. Symmetry, and Kleinman's at low frequency, gives the entries that aren't listed, and all change sign in the inverted crystal.", "A powder's d is Kurtz and Perry's root mean square over orientations, which ignores phase matching. The largest d is a size, without its sign.", "Miller's ratio is the powder's d over the cube of the mean linear susceptibility.", "The remaining notes are on the crystal's structure and ground state.", "A real form can lie above another if it is made at high pressure or temperature. DFT can also misrank two forms, as r²SCAN puts rutile above anatase, and hcp Co above bcc.", "The gap in r²SCAN is typically 20 to 30% too narrow, by our tests."], "caution": "The crystal's structure or ground state is in some doubt; see the notes after the results.", "values": {"powder_d_pm_per_V": 0.08, "largest_d_with_pump_and_harmonic_polarised_alike_pm_per_V": 0.12, "light_polarised_for_that_d": "along b", "d_pm_per_V": {"d22": 0.12, "d16": -0.1, "d23": -0.05, "d14": 0.03}, "refractive_indices_for_light_polarised": {"at θ = 41° from z and φ = 180° from x": 1.417, "at θ = 49° from z and φ = 0° from x": 1.424, "along b": 1.426}, "miller_ratio_pm_per_V": 0.077}, "measured": ["Measured on AlPO4 (rhombohedral): refractive index 1.5161 (at 1000 nm, in the basal plane).", "Measured on AlPO4 (P3221): refractive index 1.5235 (at 589 nm, in the basal plane, mineralogical optical data)."], "structure": {"cell": {"a": 16.667, "b": 5.137, "c": 13.603, "beta": 91.35}, "sites": [["Al", "4c", 0.0494, 0, 0.2315], ["Al", "4c", 0.1483, 0.3942, 0.537], ["Al", "4c", 0.1679, 0.512, 0.9148], ["P", "4c", 0.054, 0.5002, 0.731], ["P", "4c", 0.146, 1.0114, 0.0391], ["P", "4c", 0.1649, 0.8946, 0.4129], ["O", "4c", 0.014, 0.3169, 0.2419], ["O", "4c", 0.0262, 0.7815, 0.7413], ["O", "4c", 0.0809, 0.9497, 0.1121], ["O", "4c", 0.0772, 0.4512, 0.6249], ["O", "4c", 0.1401, 0.6189, 0.4414], ["O", "4c", 0.1322, 0.0848, 0.4888], ["O", "4c", 0.1337, 0.2877, 1.0001], ["O", "4c", 0.1272, 0.4536, 0.7986], ["O", "4c", 0.1313, 0.9569, 0.3109], ["O", "4c", 0.1399, 0.8215, 0.9528], ["O", "4c", 0.2283, 0.987, 0.0908], ["O", "4c", 0.2438, 0.4171, 0.5902]], "relaxed_in": "r²SCAN", "starting_structure": "a measured one from the Crystallography Open Database"}, "ground_state": {"method": "r²SCAN", "program": "dft", "energy_above_hull_meV_per_atom": 14, "magnetic_order": "none"}, "notes_on_the_results": {"notes": ["The remaining notes are on the crystal's structure and ground state.", "The crystal's relaxation moved far from the starting structure.", "The crystal lies 14 meV per atom above another structure of this formula, a measured one (COD 9010367) in space group P3_121."]}, "run_times": {"this_property": ["r²SCAN DFPT Raman tensors and χ⁽²⁾ with their ground state (36 atoms, 18 k-points, 32-point k-mesh for the density and further k-points of its own for the field's response): 2.9 min on 16 vCPUs (Intel Xeon)."]}}